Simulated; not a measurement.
{"formula": "CsHoS2", "space_group": "R-3m", "property": "relaxed structure and formation energy", "method": {"name": "r²SCAN+rVV10", "program": "our DFT code", "known_error": "On compounds with a large volume per atom in our tests, it missed measured formation enthalpies by 0.06 eV per atom and volumes by 1.7% on average. Its competing phases and elements may have used one too. Put on one zero, their energies agreed within 0.13 meV per atom in nine of ten, but about one magnetic run in fifty ended in another state."}, "notes": ["A learned potential took the relaxation's first steps, and DFT finished it. No distortion of lower symmetry was looked for, except any that an order of spins or orbitals brings, so the crystal may be unstable against one.", "The hull is built from a list of measured and predicted phases of these elements, in the same method. Most of those were relaxed by a learned potential and then loosely by DFT, which in a few left the potential's cell as it was.", "Ho is calculated as trivalent, with its 4f electrons held in the core, so their moment and levels are left out. Its PAW file is pslibrary's, regenerated with an added f projector that was set by agreement with VASP.", "The gap in r²SCAN+rVV10 is usually too narrow, but the 4f levels that are left out, above all Pr's and Tb's, can really lie inside a wide gap, and make the real one narrower still."], "values": {"formation_energy_eV_per_atom": -2.173, "energy_above_hull_meV_per_atom": 0, "band_gap_eV": 2.4, "gap_is_direct": false, "least_direct_gap_eV": 3.0, "density_g_per_cm3": 5.33, "volume_Å3_per_atom": 28.21, "magnetic_order_without_4f_moments": "none", "dimensions_of_bonding": 3, "is_polar": false, "nearest_neighbours_Å": {"Ho–S": 2.75, "Cs–S": 3.45}, "neighbours": {"Cs": "6 S at 3.45 Å", "Ho": "6 S at 2.75 Å [HoS₆ octahedron, angles 86 to 94°]", "S": "3 Ho at 2.75 Å and 3 Cs at 3.45 Å"}, "lowest_mixture_of_other_formulas": [{"formula": "CsHo3S5", "space_group": "Pnma", "share_of_atoms": 0.75, "formation_energy_eV_per_atom": -2.333, "structure_is_by_analogy": true}, {"formula": "Cs2S", "space_group": "Pnma", "share_of_atoms": 0.25, "formation_energy_eV_per_atom": -1.279, "structure_is_from": "the Materials Project"}], "energy_above_that_mixture_meV_per_atom": -103}, "structure": {"cell": {"a": 4.032, "c": 24.042}, "sites": [["Cs", "3a", 0, 0, 0], ["Ho", "3b", 0, 0, 0.5], ["S", "6c", 0, 0, 0.2274]], "relaxed_in": "r²SCAN+rVV10", "before_relaxation": {"source": "a calculated one from the Materials Project", "space_group": "R-3m", "cell": {"a": 4.056, "c": 24.222}, "sites": [["Cs", "3a", 0, 0, 0], ["Ho", "3b", 0, 0, 0.5], ["S", "6c", 0, 0, 0.2269]]}}, "notes_on_the_results": {"notes": ["The formation energy is relative to bcc Cs, hcp Ho (with weak ferromagnetic 5d moments in r²SCAN+rVV10; another order or stacking of that metal may lie slightly lower) and orthorhombic S₈.", "Another structure of this formula, one from the Materials Project in space group P6_3/mmc, lies 3 meV per atom below the crystal, which counts as a tie, and has nearly the same volume.", "The relaxed crystal is itself among the listed phases, one from the Materials Project, and the Materials Project or the COD lists a sample in its space group.", "Formation energies here have false steps from one lanthanide to the next. The energy above the hull mostly cancels these steps. These calculations overstate the lanthanides' contraction. In our r²SCAN tests against measured cells, insulators' volumes were typically 2% too large with Pr or Nd and 1 to 2% too small with Dy to Tm, against 0.5% too large with Y, La or Lu.", "No moments survive from a start with parallel spins.", "The band gap is indirect, from Γ to the zone-boundary point k = (0, 0.5, 1). The least direct gap lies at the zone-boundary point k = (0, 0.5, 1). Here k is in the reciprocal axes of the conventional cell."]}, "run_times": {"relaxation_and_ground_state": ["The learned potential PET-OMat, first guess at the structure, which DFT may not use (4 atoms): 9 s on 4 vCPUs (Intel Xeon).", "Our DFT code, r²SCAN+rVV10 single point, 2 runs (4 atoms): 5 s (392 k-points) and 7 s (100 k-points, spin-polarised) on 4 vCPUs (AMD EPYC).", "Our DFT code, r²SCAN+rVV10 relaxation (4 atoms, 100 k-points, 5 steps): 8 s on 4 vCPUs (AMD EPYC).", "Our DFT code, r²SCAN+rVV10 single point with band energies, 2 runs (4 atoms, 100 k-points): 6 s (bands at 68 k-points) and 6 s (bands at 8 k-points) on 4 vCPUs (AMD EPYC).", "Together these used 2.7 vCPU-minutes."]}}